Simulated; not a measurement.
{"formula": "Sr2IrPtN", "space_group": "P4/mmm", "property": "relaxed structure and formation energy", "method": {"name": "r²SCAN", "program": "our DFT code", "known_error": "On compounds other than oxides and halides in our tests, it missed measured formation enthalpies by 0.06 eV per atom and volumes by 1.6% on average. Its competing phases and elements may have used any of our builds. Put on one zero, their energies agreed within 0.13 meV per atom in nine of ten, but about one magnetic run in fifty ended in another state."}, "notes": ["A learned potential took the relaxation's first steps, and DFT finished it. No distortion of lower symmetry was looked for, except any that an order of spins or orbitals brings, so the crystal may be unstable against one.", "The values with spin–orbit coupling rest on a further run, with no atom moved. All the others leave it out. In our tests on six compounds, our DFT code and VASP differed by 0.01 eV per atom on average in the coupling's effect on the formation energy.", "The hull is built from a list of measured and predicted phases of these elements, in the same method. Most of those were relaxed by a learned potential and then loosely by DFT, which in a few left the potential's cell as it was.", "In our tests the cohesive energies of 22 transition metals missed by 0.4 eV per atom on average, and a compound carries its elements' errors in proportion.", "The states at the Fermi level are averaged over about 0.1 eV.", "The formation energy is relative to fcc Sr (ferromagnetic in r²SCAN, unlike the real metal; the moments lower that metal by about 8 meV per Sr atom), fcc Ir, fcc Pt and N₂ molecules.", "Our list of phases has no other structure of this formula, so none was compared."], "values": {"formation_energy_eV_per_atom": -0.724, "energy_above_hull_meV_per_atom": 69, "cohesive_energy_eV_per_atom": 4.96, "band_gap_eV": 0.0, "states_at_fermi_level_per_eV_per_atom": 0.19, "unenhanced_sommerfeld_coefficient_mJ_per_K2_per_mol_of_atoms": 0.45, "density_g_per_cm3": 8.89, "volume_Å3_per_atom": 21.54, "magnetic_order": "none", "formation_energy_with_spin_orbit_eV_per_atom": -0.68, "band_gap_with_spin_orbit_eV": 0.0, "states_at_fermi_level_with_spin_orbit_per_eV_per_atom": 0.2, "dimensions_of_bonding": 3, "is_polar": false, "nearest_neighbours_Å": {"Ir–N": 1.86, "Sr–N": 2.69, "Sr–Pt": 3.27}, "neighbours": {"Sr": "2 N at 2.69 Å (180° apart), 4 Ir at 3.27 Å and 4 Pt at 3.27 Å", "Ir": "2 N at 1.86 Å (180° apart) and 8 Sr at 3.27 Å", "Pt": "8 Sr at 3.27 Å", "N": "2 Ir at 1.86 Å (180° apart) and 4 Sr at 2.69 Å [NIr₂Sr₄ octahedron]"}, "shortest_distances_of_other_pairs_Å": {"Sr–Sr": 3.72, "Ir–Ir": 3.72, "Pt–Pt": 3.72, "Ir–Pt": 3.81}, "lowest_mixture_of_other_formulas": [{"formula": "SrIrN", "space_group": "P4_2/mmc", "share_of_atoms": 0.6, "formation_energy_eV_per_atom": -0.721, "structure_is_from": "OQMD"}, {"formula": "SrPt", "space_group": "P6_3/mmc", "share_of_atoms": 0.4, "formation_energy_eV_per_atom": -0.902, "structure_is_by_analogy": true}], "energy_above_that_mixture_meV_per_atom": 69}, "structure": {"cell": {"a": 5.383, "c": 3.716}, "sites": [["Sr", "2e", 0, 0.5, 0.5], ["Ir", "1a", 0, 0, 0], ["Pt", "1c", 0.5, 0.5, 0], ["N", "1b", 0, 0, 0.5]], "relaxed_in": "r²SCAN", "before_relaxation": {"source": "a calculated one from the Alexandria database", "space_group": "P4/mmm", "cell": {"a": 5.431, "c": 3.742}, "sites": [["Sr", "2e", 0, 0.5, 0.5], ["Ir", "1a", 0, 0, 0], ["Pt", "1c", 0.5, 0.5, 0], ["N", "1b", 0, 0, 0.5]]}}, "notes_on_the_results": {"notes": ["No lower state came from starting with parallel spins. The first, coarse run had moments, which died in the relaxation."]}, "run_times": {"relaxation_and_ground_state": ["The learned potential PET-MAD, first guess at the structure, which DFT may not use (5 atoms): 11 s on 4 vCPUs (AMD EPYC).", "Our DFT code, r²SCAN single point, 5 runs (5 atoms): from 6 s (72 k-points, spin-polarised) to 17 s (300 k-points, spin-polarised, light settings) on 4 vCPUs, summing to 56 s.", "Our DFT code, r²SCAN relaxation, 2 runs (5 atoms, 350 k-points, spin-polarised, 5 steps): 18 to 33 s each on 4 vCPUs.", "Our DFT code, r²SCAN single point with band energies (5 atoms, 400 k-points, bands at 213 k-points): 14 s on 4 vCPUs (AMD EPYC).", "Our DFT code, r²SCAN single point with density of states (5 atoms, 250 k-points, 2,000-point k-mesh for the density of states): 14 s on 4 vCPUs (Intel Xeon).", "Our DFT code, r²SCAN+SOC single point with density of states (5 atoms, 250 k-points, 2,000-point k-mesh for the density of states): 13 s on 16 vCPUs (AMD EPYC).", "Together these used 13 vCPU-minutes."]}}